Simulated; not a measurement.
{"series": "Ru on Ga's site in different crystals, at a charge of +1, as a scatterer of heat", "what_changes": "the host, in order of its own conductivity", "about": "These values are gathered from the members' own records, and the series may have further members that aren't given here. A pair of members is compared in the methods that have both. The methods disagree on it if two put it in opposite orders, each by more than any stated margin, and it's otherwise too close to tell if one is within that margin. Signs are counted likewise. A percentage is null where the mean size is within the margin. Agreement between methods doesn't show that they're right.", "quantities": [{"quantity": "the thermal resistivity that 1e20 defects per cm³ add at 300 K, in m K/kW", "methods_and_checks": ["Each value is from VASP's force constants in that method, our T-matrix for one defect, and phono3py's Boltzmann equation, with our own sum over the three lowest branches. HSE06 and PBEsol take part of their force constants from r²SCAN, so the three aren't independent. Scattering by free carriers is left out, and for dopants that give them the measured added resistivity is typically four times r²SCAN's. For other impurities r²SCAN's is typically off by a factor of 1.6, either way. Both missed our pass mark of 1.5. Defects nearly always lower the conductivity, so the tally of signs says little here."], "members": [{"member": "GaAs", "r²SCAN": 4.22, "HSE06": 3.9, "PBEsol": 5.34}, {"member": "GaP", "r²SCAN": 2.76, "HSE06": 2.76, "PBEsol": 3.8}, {"member": "GaN", "r²SCAN": 3.02, "HSE06": 2.61, "PBEsol": 3.22}], "agreement": {"all methods": {"on_each_member's_sign": {"agree": 3, "disagree": 0}, "on_each_pair's_order": {"agree": 2, "disagree": 1}}, "HSE06 against r²SCAN": {"on_each_member's_sign": {"agree": 3, "disagree": 0}, "on_each_pair's_order": {"agree": 2, "disagree": 1}, "mean_difference": -0.243, "mean_absolute_difference_as_percent_of_the_mean_size": 7.3, "mean_absolute_difference_in_changes_between_members_as_percent_of_their_mean_size": 28.1}, "PBEsol against r²SCAN": {"on_each_member's_sign": {"agree": 3, "disagree": 0}, "on_each_pair's_order": {"agree": 2, "disagree": 1}, "mean_difference": 0.787, "mean_absolute_difference_as_percent_of_the_mean_size": 23.6, "mean_absolute_difference_in_changes_between_members_as_percent_of_their_mean_size": 63.0}}}, {"quantity": "the fall in the conductivity, as a mean over directions, at 300 K with 1e20 defects per cm³, in per cent", "methods_and_checks": ["Each value is from VASP's force constants in that method, our T-matrix for one defect, and phono3py's Boltzmann equation, with our own sum over the three lowest branches. HSE06 and PBEsol take part of their force constants from r²SCAN, so the three aren't independent. Scattering by free carriers is left out, and for dopants that give them the measured added resistivity is typically four times r²SCAN's. For other impurities r²SCAN's is typically off by a factor of 1.6, either way. Both missed our pass mark of 1.5. Defects nearly always lower the conductivity, so the tally of signs says little here."], "members": [{"member": "GaAs", "r²SCAN": 15.4, "HSE06": 15.5, "PBEsol": 16.5}, {"member": "GaP", "r²SCAN": 22.1, "HSE06": 23.8, "PBEsol": 27.2}, {"member": "GaN", "r²SCAN": 41.7, "HSE06": 38.0, "PBEsol": 41.5}], "agreement": {"margin": 1.0, "all methods": {"on_each_member's_sign": {"agree": 3, "disagree": 0}, "on_each_pair's_order": {"agree": 3, "disagree": 0}}, "HSE06 against r²SCAN": {"on_each_member's_sign": {"agree": 3, "disagree": 0}, "on_each_pair's_order": {"agree": 3, "disagree": 0}, "mean_difference": -0.633, "mean_absolute_difference_as_percent_of_the_mean_size": 6.9, "mean_absolute_difference_in_changes_between_members_as_percent_of_their_mean_size": 20.5}, "PBEsol against r²SCAN": {"on_each_member's_sign": {"agree": 3, "disagree": 0}, "on_each_pair's_order": {"agree": 3, "disagree": 0}, "mean_difference": 2.0, "mean_absolute_difference_as_percent_of_the_mean_size": 8.1, "mean_absolute_difference_in_changes_between_members_as_percent_of_their_mean_size": 20.2}}}, {"quantity": "the guest's mean stiffness against being moved alone, as a change in per cent from that of the atom that it replaces", "methods_and_checks": ["Each value is from VASP's force constants in that method, our T-matrix for one defect, and phono3py's Boltzmann equation, with our own sum over the three lowest branches. HSE06 and PBEsol take part of their force constants from r²SCAN, so the three aren't independent. Scattering by free carriers is left out, and for dopants that give them the measured added resistivity is typically four times r²SCAN's. For other impurities r²SCAN's is typically off by a factor of 1.6, either way. Both missed our pass mark of 1.5."], "members": [{"member": "GaAs", "r²SCAN": 76.0, "HSE06": 70.0, "PBEsol": 83.0}, {"member": "GaP", "r²SCAN": 73.0, "HSE06": 69.0, "PBEsol": 81.0}, {"member": "GaN", "r²SCAN": 3.0, "HSE06": 12.0, "PBEsol": 7.0}], "agreement": {"margin": 2.0, "all methods": {"on_each_member's_sign": {"agree": 3, "disagree": 0}, "on_each_pair's_order": {"agree": 2, "disagree": 0, "too_close_to_tell": 1}}, "HSE06 against r²SCAN": {"on_each_member's_sign": {"agree": 3, "disagree": 0}, "on_each_pair's_order": {"agree": 2, "disagree": 0, "too_close_to_tell": 1}, "mean_difference": -0.333, "mean_absolute_difference_as_percent_of_the_mean_size": 12.5, "mean_absolute_difference_in_changes_between_members_as_percent_of_their_mean_size": 20.5}, "PBEsol against r²SCAN": {"on_each_member's_sign": {"agree": 3, "disagree": 0}, "on_each_pair's_order": {"agree": 2, "disagree": 0, "too_close_to_tell": 1}, "mean_difference": 6.33, "mean_absolute_difference_as_percent_of_the_mean_size": 12.5, "mean_absolute_difference_in_changes_between_members_as_percent_of_their_mean_size": 5.5}}}]}